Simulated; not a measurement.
{"formula": "TaNb2", "space_group": "I4/mmm", "property": "plasma frequency and Fermi velocity", "method": {"name": "r²SCAN", "program": "The DFT code and BoltzTraP2 26.3.1", "known_error": "In our tests on 28 metals, its plasma frequencies missed the measured ones by 13% in the median and were mostly too high, most of all in the magnets Fe and FeSn, at 1.7 and 2.6 times the measured."}, "notes": ["BoltzTraP2 interpolated the bands from 2208 irreducible k-points. The sums over the Fermi surface are at 300 K, without spin–orbit coupling. The plasma frequency is Drude's, unscreened. All electrons are taken to have one mean free path λ, which isn't calculated. Correlations that make electrons heavier are left out."], "values": {"plasma_frequency_eV": 8.09, "rms_fermi_velocity_1e5_m_per_s": 5.91, "resistivity_times_mean_free_path_1e-16_ohm_m2": 4.7, "lowest_plasma_frequency_eV": 7.45, "highest_plasma_frequency_eV": 8.39, "resistivity_times_mean_free_path_along_best_axis_1e-16_ohm_m2": 4.34, "resistivity_times_mean_free_path_along_worst_axis_1e-16_ohm_m2": 5.64}, "structure": {"cell": {"a": 3.301, "c": 9.917}, "sites": [["Ta", "2a", 0, 0, 0], ["Nb", "4e", 0, 0, 0.3318]], "relaxed_in": "r²SCAN", "starting_structure": "a calculated one from the Alexandria database"}, "ground_state": {"method": "r²SCAN", "program": "dft", "energy_above_hull_meV_per_atom": 4, "magnetic_order": "none"}, "notes_on_the_results": {"notes": ["The plasma frequency is 8.39 eV in the ab plane and 7.45 along c, with a root mean square of 8.09.", "The resistivity times λ is 4.34 × 10⁻¹⁶ Ω m² in the ab plane and 5.64 along c, with a harmonic mean of 4.70."]}, "run_times": {"this_property": ["r²SCAN single point with band energies, 6 runs (3 atoms, 800 k-points): from 8 s (bands at 153 k-points) to 12 s (bands at 840 k-points) on 4 vCPUs (AMD EPYC), summing to 54 s.", "r²SCAN single point with band energies (3 atoms, 800 k-points, bands at 2,208 k-points): 9 s on 16 vCPUs (AMD EPYC).", "BoltzTraP2, band interpolation and Boltzmann transport, 4 runs (3 atoms, 5 bands): from 11 s (153 irreducible k-points) to 51 s (2,208 irreducible k-points) on 4 vCPUs (AMD EPYC), summing to 90 s.", "Together these used 12 vCPU-minutes."]}}